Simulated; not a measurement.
{"formula": "SrAl4O7", "space_group": "Pmn2_1", "property": "Raman spectrum", "method": {"name": "harmonic modes at Γ, from force constants, Born charges and Raman tensors by perturbation theory in r²SCAN, with Placzek's formula for a powder's areas at 532 nm and 300 K, off resonance", "program": "The DFT code, with our own scripts for the modes, their symmetries and their areas", "known_error": "In our tests on 40 insulators, half of 110 measured Raman lines were met within 1.4%, and nine in ten within 7%; the line of largest area was the one that is measured strongest in 8 of 10 crystals (whose spectra we took from memory), and no efficiency was set against a measured one."}, "notes": ["Strongest means of largest area. Widths aren't calculated, and a narrow line may stand taller.", "Only a few kinds of bond are examined in naming a mode's motion, so it may also stretch others.", "Stability away from Γ wasn't calculated.", "The remaining notes are on the crystal's structure and ground state.", "The gap in r²SCAN is typically 20 to 30% too narrow, by our tests."], "caution": "Some of these results are doubtful; see the notes after them.", "structure": {"cell": {"a": 12.759, "b": 5.13, "c": 4.879}, "sites": [["Sr", "2a", 0, 0.1382, 0], ["Al", "4b", 0.1186, 0.6739, 0.4429], ["Al", "4b", 0.249, 0.1751, 0.4315], ["O", "2a", 0, 0.794, 0.327], ["O", "4b", 0.1312, 0.7431, 0.7907], ["O", "4b", 0.1349, 0.3459, 0.3608], ["O", "4b", 0.2235, 0.8589, 0.2882]], "relaxed_in": "r²SCAN", "starting_structure": "a calculated one from the Alexandria database"}, "values": {"lines_allowed_by_symmetry": 69, "strongest_line_cm-1": 414, "strongest_line_percent_of_area": 14, "strongest_line_efficiency_1e-9_per_cm_per_sr": 13, "total_efficiency_1e-9_per_cm_per_sr": 96, "lines": [{"frequency_cm-1": 50, "symmetry": "A1", "area_percent_of_strongest": 62, "kinetic_energy_and_motion": "Sr 90%"}, {"frequency_cm-1": 56, "symmetry": "B2", "area_percent_of_strongest": 17, "kinetic_energy_and_motion": "Sr 87%"}, {"frequency_cm-1": 73, "symmetry": "B1", "area_percent_of_strongest": 8, "kinetic_energy_and_motion": "O 52%, Al 45%"}, {"frequency_cm-1": 75, "symmetry": "A2", "area_percent_of_strongest": 4, "kinetic_energy_and_motion": "O 45%, Al 42%"}, {"frequency_cm-1": 89, "symmetry": "B1", "area_percent_of_strongest": 16, "kinetic_energy_and_motion": "Sr 66%, O 22%"}, {"frequency_cm-1": 103, "symmetry": "B2", "area_percent_of_strongest": 26, "kinetic_energy_and_motion": "Sr 65%, O 19%, Al 16%"}, {"frequency_cm-1": 110, "symmetry": "A1", "area_percent_of_strongest": 73, "kinetic_energy_and_motion": "Sr 64%, O 21%"}, {"frequency_cm-1": 124, "symmetry": "A2", "area_percent_of_strongest": 5, "kinetic_energy_and_motion": "Sr 85%"}, {"frequency_cm-1": 143, "symmetry": "A2", "area_percent_of_strongest": 13, "kinetic_energy_and_motion": "O 75%, Al 25%"}, {"frequency_cm-1": 162, "symmetry": "B2", "area_percent_of_strongest": 1, "kinetic_energy_and_motion": "O 80%, Al 19%"}, {"frequency_cm-1": 165, "symmetry": "A1", "area_percent_of_strongest": 34, "kinetic_energy_and_motion": "O 89%"}, {"frequency_cm-1": 173, "symmetry": "A1", "area_percent_of_strongest": 27, "kinetic_energy_and_motion": "O 65%, Al 26%"}, {"frequency_cm-1": 175, "symmetry": "B2", "area_percent_of_strongest": 7, "kinetic_energy_and_motion": "O 73%, Al 24%"}, {"frequency_cm-1": 176, "symmetry": "B1", "area_percent_of_strongest": 13, "kinetic_energy_and_motion": "O 89%"}, {"frequency_cm-1": 179, "symmetry": "A2", "area_percent_of_strongest": 2, "kinetic_energy_and_motion": "O 72%, Al 28%"}, {"frequency_cm-1": 201, "symmetry": "B2", "area_percent_of_strongest": "<1", "kinetic_energy_and_motion": "O 60%, Al 30%"}, {"frequency_cm-1": 221, "symmetry": "A1", "area_percent_of_strongest": 53, "kinetic_energy_and_motion": "O 69%, Al 29%"}, {"frequency_cm-1": 222, "symmetry": "A2", "area_percent_of_strongest": 3, "kinetic_energy_and_motion": "O 74%, Al 26%"}, {"frequency_cm-1": 243, "symmetry": "B1", "area_percent_of_strongest": "<1", "kinetic_energy_and_motion": "O 52%, Al 48%"}, {"frequency_cm-1": 267, "symmetry": "A1", "area_percent_of_strongest": 6, "kinetic_energy_and_motion": "O 88%"}, {"frequency_cm-1": 282, "symmetry": "A2", "area_percent_of_strongest": 2, "kinetic_energy_and_motion": "Al 59%, O 41%"}, {"frequency_cm-1": 295, "symmetry": "B1", "area_percent_of_strongest": "<1", "kinetic_energy_and_motion": "O 84%, Al 15%"}, {"frequency_cm-1": 303, "symmetry": "B2", "area_percent_of_strongest": 8, "kinetic_energy_and_motion": "O 83%, Al 17%"}, {"frequency_cm-1": 310, "symmetry": "B2", "area_percent_of_strongest": 2, "kinetic_energy_and_motion": "O 72%, Al 26%"}, {"frequency_cm-1": 316, "symmetry": "A2", "area_percent_of_strongest": "<1", "kinetic_energy_and_motion": "O 60%, Al 40%"}, {"frequency_cm-1": 317, "symmetry": "A1", "area_percent_of_strongest": 1, "kinetic_energy_and_motion": "O 55%, Al 44%"}, {"frequency_cm-1": 343, "symmetry": "B1", "area_percent_of_strongest": 6, "kinetic_energy_and_motion": "O 53%, Al 46%"}, {"frequency_cm-1": 343, "symmetry": "A1", "area_percent_of_strongest": 15, "kinetic_energy_and_motion": "O 75%, Al 22%"}, {"frequency_cm-1": 362, "symmetry": "A2", "area_percent_of_strongest": "<1", "kinetic_energy_and_motion": "O 68%, Al 32%"}, {"frequency_cm-1": 374, "symmetry": "B2", "area_percent_of_strongest": 8, "kinetic_energy_and_motion": "O 72%, Al 28%"}, {"frequency_cm-1": 382, "symmetry": "A2", "area_percent_of_strongest": "<1", "kinetic_energy_and_motion": "Al 68%, O 32%"}, {"frequency_cm-1": 392, "symmetry": "A1", "area_percent_of_strongest": 3, "kinetic_energy_and_motion": "Al 55%, O 44%"}, {"frequency_cm-1": 394, "symmetry": "B2", "area_percent_of_strongest": 6, "kinetic_energy_and_motion": "O 77%, Al 21%"}, {"frequency_cm-1": 400, "symmetry": "B1", "area_percent_of_strongest": 3, "kinetic_energy_and_motion": "O 52%, Al 48%"}, {"frequency_cm-1": 406, "symmetry": "B1", "area_percent_of_strongest": 14, "kinetic_energy_and_motion": "O 65%, Al 34%"}, {"frequency_cm-1": 414, "symmetry": "A1", "area_percent_of_strongest": 100, "kinetic_energy_and_motion": "O 54%, Al 46%"}, {"frequency_cm-1": 449, "symmetry": "B2", "area_percent_of_strongest": "<1", "kinetic_energy_and_motion": "Al 50%, O 49%"}, {"frequency_cm-1": 464, "symmetry": "A1", "area_percent_of_strongest": 13, "kinetic_energy_and_motion": "O 57%, Al 43%"}, {"frequency_cm-1": 468, "symmetry": "A2", "area_percent_of_strongest": 2, "kinetic_energy_and_motion": "O 58%, Al 42%"}, {"frequency_cm-1": 534, "symmetry": "B1", "area_percent_of_strongest": "<1", "kinetic_energy_and_motion": "Al 71%, O 29%"}, {"frequency_cm-1": 552, "symmetry": "B2", "area_percent_of_strongest": "<1", "kinetic_energy_and_motion": "Al 73%, O 27%"}, {"frequency_cm-1": 609, "symmetry": "B1", "area_percent_of_strongest": 3, "kinetic_energy_and_motion": "Al 55%, O 45%"}, {"frequency_cm-1": 612, "symmetry": "A2", "area_percent_of_strongest": "<1", "kinetic_energy_and_motion": "O 50%, Al 50%; stretches Al–O"}, {"frequency_cm-1": 613, "symmetry": "A1", "area_percent_of_strongest": 99, "kinetic_energy_and_motion": "O 60%, Al 40%"}, {"frequency_cm-1": 623, "symmetry": "B2", "area_percent_of_strongest": "<1", "kinetic_energy_and_motion": "Al 55%, O 45%"}, {"frequency_cm-1": 635, "symmetry": "B1", "area_percent_of_strongest": "<1", "kinetic_energy_and_motion": "Al 51%, O 49%; stretches Al–O"}, {"frequency_cm-1": 649, "symmetry": "B2", "area_percent_of_strongest": 1, "kinetic_energy_and_motion": "O 69%, Al 31%; stretches Al–O"}, {"frequency_cm-1": 673, "symmetry": "A1", "area_percent_of_strongest": 3, "kinetic_energy_and_motion": "O 55%, Al 45%; stretches Al–O"}, {"frequency_cm-1": 685, "symmetry": "A2", "area_percent_of_strongest": "<1", "kinetic_energy_and_motion": "Al 68%, O 32%; stretches Al–O"}, {"frequency_cm-1": 698, "symmetry": "B2", "area_percent_of_strongest": 7, "kinetic_energy_and_motion": "Al 63%, O 37%; stretches Al–O"}, {"frequency_cm-1": 699, "symmetry": "A1", "area_percent_of_strongest": 4, "kinetic_energy_and_motion": "Al 67%, O 33%; stretches Al–O"}, {"frequency_cm-1": 710, "symmetry": "A2", "area_percent_of_strongest": 2, "kinetic_energy_and_motion": "O 80%, Al 20%; stretches Al–O"}, {"frequency_cm-1": 718, "symmetry": "B1", "area_percent_of_strongest": 1, "kinetic_energy_and_motion": "O 73%, Al 27%; stretches Al–O"}, {"frequency_cm-1": 722, "symmetry": "A1", "area_percent_of_strongest": 14, "kinetic_energy_and_motion": "O 73%, Al 27%; stretches Al–O"}, {"frequency_cm-1": 727, "symmetry": "A2", "area_percent_of_strongest": "<1", "kinetic_energy_and_motion": "O 75%, Al 25%; stretches Al–O"}, {"frequency_cm-1": 729, "symmetry": "B2", "area_percent_of_strongest": 3, "kinetic_energy_and_motion": "O 73%, Al 27%; stretches Al–O"}, {"frequency_cm-1": 730, "symmetry": "A1", "area_percent_of_strongest": 6, "kinetic_energy_and_motion": "O 69%, Al 31%; stretches Al–O"}, {"frequency_cm-1": 749, "symmetry": "B1", "area_percent_of_strongest": "<1", "kinetic_energy_and_motion": "O 80%, Al 20%; stretches Al–O"}, {"frequency_cm-1": 765, "symmetry": "B2", "area_percent_of_strongest": 1, "kinetic_energy_and_motion": "O 78%, Al 22%; stretches Al–O"}, {"frequency_cm-1": 837, "symmetry": "A2", "area_percent_of_strongest": "<1", "kinetic_energy_and_motion": "O 91%; stretches Al–O"}, {"frequency_cm-1": 856, "symmetry": "B1", "area_percent_of_strongest": "<1", "kinetic_energy_and_motion": "O 78%, Al 22%; stretches Al–O"}, {"frequency_cm-1": 857, "symmetry": "B2", "area_percent_of_strongest": 1, "kinetic_energy_and_motion": "O 78%, Al 22%; stretches Al–O"}, {"frequency_cm-1": 866, "symmetry": "A1", "area_percent_of_strongest": 5, "kinetic_energy_and_motion": "O 82%, Al 18%; stretches Al–O"}, {"frequency_cm-1": 873, "symmetry": "B1", "area_percent_of_strongest": 2, "kinetic_energy_and_motion": "O 69%, Al 31%; stretches Al–O"}, {"frequency_cm-1": 877, "symmetry": "A2", "area_percent_of_strongest": 3, "kinetic_energy_and_motion": "O 69%, Al 31%; stretches Al–O"}, {"frequency_cm-1": 879, "symmetry": "A1", "area_percent_of_strongest": 3, "kinetic_energy_and_motion": "O 69%, Al 31%; stretches Al–O"}, {"frequency_cm-1": 905, "symmetry": "B1", "area_percent_of_strongest": "<1", "kinetic_energy_and_motion": "O 72%, Al 28%; stretches Al–O"}, {"frequency_cm-1": 936, "symmetry": "A2", "area_percent_of_strongest": 3, "kinetic_energy_and_motion": "O 70%, Al 30%; stretches Al–O"}, {"frequency_cm-1": 966, "symmetry": "B2", "area_percent_of_strongest": 1, "kinetic_energy_and_motion": "O 61%, Al 39%; stretches Al–O"}], "optical_modes_by_where_symmetry_allows_them": {"Raman": "17A2", "Raman and infrared": "18A1 + 16B1 + 18B2"}, "mean_electronic_permittivity": 2.67}, "ground_state": {"method": "r²SCAN", "program": "dft", "energy_above_hull_meV_per_atom": 81, "magnetic_order": "none"}, "notes_on_the_results": {"notes": ["The line at 613 cm⁻¹ is 99% as strong as the strongest, so a small error could make them change places.", "In the vibration at 414 cm⁻¹, with the largest move of an atom taken as 0.1 Å, the first-order changes of length include −0.01 to +0.04 Å for Al–O (1.73 to 1.81 Å long, and changing most at 1.81) and −0.11 to −0.05 Å for Sr–O (2.38 to 2.82 Å long, and changing most at 2.38).", "For the three strongest lines, the sites with at least 15% of the kinetic energy are: Al1 (42%), O3 (21%) and O1 (16%) in the A1 line at 414 cm⁻¹; O2 (28%), Al1 (20%), Al2 (20%) and O3 (19%) in the A1 line at 613 cm⁻¹; Sr (64%) in the A1 line at 110 cm⁻¹. An element's sites are numbered in the structure's order.", "Polar modes are given at their transverse frequencies, with only the Raman area that is scattered within about 15 cm⁻¹ of those. Their longitudinal and oblique waves scatter at other frequencies, up to 978 cm⁻¹, and are left out of the lines, the total and the shares.", "The remaining notes are on the crystal's structure and ground state.", "Another structure of this formula, a measured one (COD 9007445) in space group C2/c, lies 68 meV per atom below the crystal."]}, "run_times": {"this_property": ["r²SCAN DFPT Γ-point phonons, permittivity and Born charges with their ground state (24 atoms, 32 k-points, further k-points of its own for the field's response): 53 s on 16 vCPUs (AMD EPYC).", "r²SCAN DFPT Raman tensors and χ⁽²⁾ with their ground state (24 atoms, 24 k-points, 50-point k-mesh for the density and further k-points of its own for the field's response): 77 s on 16 vCPUs (Intel Xeon).", "Together these used 35 vCPU-minutes."]}}